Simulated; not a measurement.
{"formula": "KThCu2P2", "space_group": "P-3m1", "property": "relaxed structure and formation energy", "method": {"name": "r²SCAN", "program": "our DFT code", "known_error": "On compounds other than oxides and halides in our tests, it missed measured formation enthalpies by 0.06 eV per atom and volumes by 1.6% on average. Its competing phases and elements may have used any of our builds. Put on one zero, their energies agreed within 0.13 meV per atom in nine of ten, but about one magnetic run in fifty ended in another state."}, "notes": ["A learned potential took the relaxation's first steps, and DFT finished it. No distortion of lower symmetry was looked for, except any that an order of spins or orbitals brings, so the crystal may be unstable against one.", "The values with spin–orbit coupling rest on a further run, with no atom moved. All the others leave it out. In our tests on ThN and ThTe, the coupling raised the formation energy by 0.01 eV per atom in our DFT code, but by 0.06 and 0.03 in VASP.", "The hull is built from a list of measured and predicted phases of these elements, in the same method. Most of those were relaxed by a learned potential and then loosely by DFT, which in a few left the potential's cell as it was.", "In our tests the cohesive energies of 22 transition metals missed by 0.4 eV per atom on average, and a compound carries its elements' errors in proportion.", "In our tests the cohesive energies of Th to Cm missed by up to 1 eV per atom.", "The states at the Fermi level are averaged over about 0.1 eV.", "The formation energy is relative to bcc K, fcc Th, fcc Cu and black P (measured enthalpies usually start from red P or else from white P, which lies higher).", "Our list of phases has no other structure of this formula, so none was compared.", "Thorium has no stable isotope, so this crystal is radioactive."], "values": {"formation_energy_eV_per_atom": -0.819, "energy_above_hull_meV_per_atom": 5, "cohesive_energy_eV_per_atom": 4.38, "band_gap_eV": 0.0, "states_at_fermi_level_per_eV_per_atom": 0.36, "unenhanced_sommerfeld_coefficient_mJ_per_K2_per_mol_of_atoms": 0.84, "density_g_per_cm3": 6.06, "volume_Å3_per_atom": 21.02, "magnetic_order": "none", "formation_energy_with_spin_orbit_eV_per_atom": -0.818, "band_gap_with_spin_orbit_eV": 0.0, "states_at_fermi_level_with_spin_orbit_per_eV_per_atom": 0.35, "dimensions_of_bonding": 3, "is_polar": false, "nearest_neighbours_Å": {"Cu–P": 2.32, "Th–Cu": 3.03, "K–P": 3.44}, "neighbours": {"K": "6 P at 3.44 Å and 6 Cu at 3.45 Å", "Th": "6 Cu at 3.03 Å and 6 P at 3.04 Å [ThP₆ octahedron, angles 83 to 97°]", "Cu": "3 P at 2.32 Å and 3 Th at 3.03 Å [CuP₃ trigonal plane]", "P": "3 Cu at 2.32 Å, 3 Th at 3.04 Å and 3 K at 3.44 Å [PCu₃Th₃K₃ tricapped trigonal prism]"}, "lowest_mixture_of_other_formulas": [{"formula": "K3Cu3P2", "space_group": "R-3m", "share_of_atoms": 0.444, "formation_energy_eV_per_atom": -0.417, "structure_is_from": "the Materials Project"}, {"formula": "ThCu2P2", "space_group": "Pnma", "share_of_atoms": 0.278, "formation_energy_eV_per_atom": -0.903, "structure_is_from": "Alexandria"}, {"formula": "ThP", "space_group": "Fm-3m", "share_of_atoms": 0.222, "formation_energy_eV_per_atom": -1.741, "structure_is_from": "the Materials Project"}, {"formula": "Cu", "share_of_atoms": 0.056}], "energy_above_that_mixture_meV_per_atom": 5}, "structure": {"cell": {"a": 4.025, "c": 8.988}, "sites": [["K", "1a", 0, 0, 0], ["Th", "1b", 0, 0, 0.5], ["Cu", "2d", "1/3", "2/3", 0.2836], ["P", "2d", "1/3", "2/3", 0.7184]], "relaxed_in": "r²SCAN", "before_relaxation": {"source": "a calculated one from the Alexandria database", "space_group": "P-3m1", "cell": {"a": 4.051, "c": 9.022}, "sites": [["K", "1a", 0, 0, 0], ["Th", "1b", 0, 0, 0.5], ["Cu", "2d", "1/3", "2/3", 0.2836], ["P", "2d", "1/3", "2/3", 0.7148]]}}, "notes_on_the_results": {"notes": ["Through its 6 P, Th shares edges with 6 Th and 6 Cu, and corners with 6 Cu. Through its 3 P, Cu shares edges with 3 Th, and corners with 3 Th and 6 Cu (Cu–P–Cu 120°). That count leaves out K.", "The ThCu₂P₂ in the mixture lies 27 meV per atom below a measured form, which is in space group P-3m1 (COD 8103563).", "No lower state came from starting with parallel or opposed spins."]}, "run_times": {"relaxation_and_ground_state": ["The learned potential PET-MAD, first guess at the structure, which DFT may not use (6 atoms): 10 s on 4 vCPUs (AMD EPYC).", "Our DFT code, r²SCAN single point, 9 runs: from 7 s (6 atoms, 243 k-points, light settings) to 36 s (12 atoms, 150 k-points, spin-polarised, light settings) on 4 vCPUs (Intel Xeon), summing to 2.1 min.", "Our DFT code, r²SCAN single point, 2 runs (12 atoms, 200 k-points, spin-polarised, light settings): 13 to 16 s each on 16 vCPUs (Intel Xeon).", "Our DFT code, r²SCAN relaxation (6 atoms, 324 k-points, 5 steps): 19 s on 4 vCPUs (Intel Xeon).", "Our DFT code, r²SCAN single point with band energies (6 atoms, 450 k-points, bands at 202 k-points): 26 s on 4 vCPUs (Intel Xeon).", "Our DFT code, r²SCAN single point with density of states (6 atoms, 196 k-points, 1,568-point k-mesh for the density of states): 16 s on 4 vCPUs (Intel Xeon).", "Our DFT code, r²SCAN+SOC single point with density of states (6 atoms, 196 k-points, 1,568-point k-mesh for the density of states): 12 s on 16 vCPUs (Intel Xeon).", "Together these used 24 vCPU-minutes."]}}